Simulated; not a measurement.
{"formula": "YIr3Ge2", "space_group": "P6/mmm", "property": "relaxed structure and formation energy", "method": {"name": "r²SCAN", "program": "our DFT code", "known_error": "On alloys and other crystals with few anions or none in our tests, it missed measured formation enthalpies by 0.05 eV per atom and volumes by 1.5% on average. Its competing phases and elements may have used any of our builds. Put on one zero, their energies agreed within 0.13 meV per atom in nine of ten, but about one magnetic run in fifty ended in another state."}, "notes": ["A learned potential took the relaxation's first steps, and DFT finished it. No distortion of lower symmetry was looked for, except any that an order of spins or orbitals brings, so the crystal may be unstable against one.", "The values with spin–orbit coupling rest on a further run, with no atom moved. All the others leave it out. In our tests on six compounds, our DFT code and VASP differed by 0.01 eV per atom on average in the coupling's effect on the formation energy.", "The hull is built from a list of measured and predicted phases of these elements, in the same method. Most of those were relaxed by a learned potential and then loosely by DFT, which in a few left the potential's cell as it was.", "In our tests the cohesive energies of 22 transition metals missed by 0.4 eV per atom on average, and a compound carries its elements' errors in proportion.", "The states at the Fermi level are averaged over about 0.1 eV.", "The formation energy is relative to hcp Y (ferromagnetic in r²SCAN, unlike the real metal; the moments lower that metal by about 40 meV per Y atom), fcc Ir and diamond Ge.", "Our list of phases has no other structure of this formula, so none was compared."], "structure": {"cell": {"a": 5.578, "c": 3.795}, "sites": [["Y", "1a", 0, 0, 0], ["Ir", "3g", 0.5, 0, 0.5], ["Ge", "2c", "1/3", "2/3", 0]], "relaxed_in": "r²SCAN", "before_relaxation": {"source": "a calculated one from the Alexandria database", "space_group": "P6/mmm", "cell": {"a": 5.602, "c": 3.856}, "sites": [["Y", "1a", 0, 0, 0], ["Ir", "3g", 0.5, 0, 0.5], ["Ge", "2c", "1/3", "2/3", 0]]}}, "values": {"formation_energy_eV_per_atom": -0.677, "energy_above_hull_meV_per_atom": 68, "cohesive_energy_eV_per_atom": 6.22, "band_gap_eV": 0.0, "states_at_fermi_level_per_eV_per_atom": 0.24, "unenhanced_sommerfeld_coefficient_mJ_per_K2_per_mol_of_atoms": 0.56, "density_g_per_cm3": 13.17, "volume_Å3_per_atom": 17.04, "magnetic_order": "none", "formation_energy_with_spin_orbit_eV_per_atom": -0.651, "band_gap_with_spin_orbit_eV": 0.0, "states_at_fermi_level_with_spin_orbit_per_eV_per_atom": 0.25, "dimensions_of_bonding": 3, "is_polar": false, "nearest_neighbours_Å": {"Ir–Ge": 2.49, "Y–Ge": 3.22}, "neighbours": {"Y": "6 Ge at 3.22 Å, 12 Ir at 3.37 Å and 2 Y at 3.80 Å", "Ir": "4 Ge at 2.49 Å, 4 Ir at 2.79 Å and 4 Y at 3.37 Å", "Ge": "6 Ir at 2.49 Å, 3 Ge at 3.22 Å and 3 Y at 3.22 Å"}, "lowest_mixture_of_other_formulas": [{"formula": "Y5Ir19Ge12", "space_group": "P-62m", "share_of_atoms": 0.667, "formation_energy_eV_per_atom": -0.672, "structure_is_by_analogy": true}, {"formula": "Y4Ir7Ge6", "space_group": "Im-3m", "share_of_atoms": 0.315, "formation_energy_eV_per_atom": -0.942, "structure_is_by_analogy": true}, {"formula": "Ir", "share_of_atoms": 0.018}], "energy_above_that_mixture_meV_per_atom": 68}, "notes_on_the_results": {"notes": ["The relaxed crystal is itself among the listed phases, one built by analogy with a form of LaIr₃Ge₂.", "No lower state came from starting with parallel spins."]}, "run_times": {"relaxation_and_ground_state": ["The learned potential PET-MAD, first guess at the structure, which DFT may not use (6 atoms): 14 s on 4 vCPUs (Intel Xeon).", "Our DFT code, r²SCAN single point, 5 runs (6 atoms): from 7 s (441 k-points, light settings) to 12 s (1,053 k-points) on 4 vCPUs (Intel Xeon), summing to 50 s.", "Our DFT code, r²SCAN relaxation (6 atoms, 490 k-points, 5 steps): 17 s on 4 vCPUs (Intel Xeon).", "Our DFT code, r²SCAN relaxation (6 atoms, 1,053 k-points, 3 steps): 3 s on 16 vCPUs (AMD EPYC).", "Our DFT code, r²SCAN single point with band energies (6 atoms, 539 k-points, bands at 185 k-points): 19 s on 4 vCPUs (Intel Xeon).", "Our DFT code, r²SCAN single point with density of states (6 atoms, 216 k-points, 1,728-point k-mesh for the density of states): 15 s on 4 vCPUs (Intel Xeon).", "Our DFT code, r²SCAN+SOC single point with density of states (6 atoms, 216 k-points, 1,728-point k-mesh for the density of states): 17 s on 16 vCPUs (Intel Xeon).", "Together these used 13 vCPU-minutes."]}}